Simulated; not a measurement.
{"formula": "Ga2S3", "space_group": "Imm2", "property": "point defect", "of": {"defect": "Sn on Ga's site"}, "method": {"name": "DD-RSH-CAM supercell at one k-point, with the atoms held where r²SCAN left them after a search in PBEsol, and corrected for its size", "program": "VASP 6.6.1, with our DFT code for the band gap and the permittivities, and pydefect 0.10.1 for the correction", "known_error": "Seventeen donors' levels were 0.19 eV from measured ones on average, but the six deeper than 0.1 eV were 0.4 off and the worst 1.7."}, "notes": ["Charges from +1 to −1 were calculated, in a supercell of 50 atoms whose images lie 11.1 Å apart. There, at one mean-value k-point, away from Γ, VASP relaxed nine defect structures with PBEsol, and then, with r²SCAN, the best at each charge that the defect held. A relaxation stops, often at its first step in the second functional, once it is predicted to gain under 4 meV more in the first or 8 meV in the second, and that gain is counted. One that runs out of steps may have up to 50 meV left. The size correction (after Kumagai and Oba) uses a static permittivity of 7.8 to 11.1 by axis.", "Only the nearest neighbours are listed, so longer bonds may be left out.", "The remaining notes are on the crystal's structure and ground state.", "The gap in r²SCAN is typically 20 to 30% too narrow, by our tests."], "caution": "Some of these results are doubtful; see the notes after them.", "structure": {"cell": {"a": 3.677, "b": 11.139, "c": 5.365}, "sites": [["Ga", "4d", 0, 0.1592, 0], ["S", "2a", 0, 0, 0.2434], ["S", "4d", 0, 0.3337, 0.236]], "relaxed_in": "r²SCAN", "starting_structure": "a calculated one from the Alexandria database"}, "values": {"host_band_gap_eV": 3.15, "stable_charges": [1, -1], "further_charges_may_be_stable": true, "transition_levels": [{"charges": "+1/-1", "above_valence_band_eV": 1.88, "below_conduction_band_eV": 1.27}]}, "ground_state": {"method": "r²SCAN", "program": "our DFT code", "energy_above_hull_meV_per_atom": 0, "magnetic_order": "none"}, "notes_on_the_results": {"notes": ["VASP then ran DD-RSH-CAM on three of the defect's structures and on the perfect cell, with the atoms held. Those are the states that were stable in r²SCAN or might become so, and the hybrid hasn't tested any other charge. The valence-band top is the perfect cell's highest level, moved by r²SCAN's step from its k-point to the true top, and the gap of 3.1 eV is DD-RSH-CAM's by our DFT code. DD-RSH-CAM's share of exact exchange falls from 100% at short range to 18% at long range, which is the inverse of the crystal's electronic permittivity, and is half way between at 0.4 Å.", "As the Fermi level rises through the gap, the defect's charge goes from +1 to −1. (+1/−1) lies 1.88 eV above the valence-band top and 1.27 eV below the conduction-band bottom. It takes more than one electron at once, but there the charge 0 lies 0.05 eV higher, so near that a negative U isn't shown.", "Counting from the valence-band top, the study from r²SCAN's energies, in HSE06's gap of 2.6 eV, has (+1/0) at 1.45 eV; (0/−1) at 1.47 eV. That puts (+1/0) 1.14 eV and (0/−1) 1.11 eV below HSE06's conduction-band bottom.", "At a charge of +1, it has 4 S at 2.34 to 2.44 Å, where Ga had 4 S at 2.20 to 2.32 Å. At a charge of −1, it has 4 S at 2.51 to 2.87 Å, where Ga had 4 S at 2.20 to 2.32 Å, and lies 0.8 Å off the site, and one S atom has moved 0.7 Å away from the defect's site.", "Another form of this crystal is 3 meV per atom lower, so this one may be unstable to a distortion that this supercell can't hold."]}, "run_times": {"this_property": ["Our DFT code, r²SCAN DFPT permittivity and Born charges with their ground state (5 atoms, 128 k-points, further k-points of its own for the field's response): 54 s on 4 vCPUs (AMD EPYC).", "Our DFT code, RPA@r²SCAN dielectric matrix at one q-point with its ground state (5 atoms, 9 k-points, 986 empty bands, 150 eV screening cutoff): 23 s on 16 vCPUs (Intel Xeon).", "Our DFT code, DD-RSH-CAM single point (5 atoms, 72 k-points): 19 s on 16 vCPUs (Intel Xeon).", "Our DFT code, DD-RSH-CAM's screened stand-in single point with band energies (5 atoms, 72 k-points, bands at 2 k-points): 37 s on 16 vCPUs (Intel Xeon).", "Our DFT code, r²SCAN single point (5 atoms, 72 k-points): 5 s on 4 vCPUs (AMD EPYC).", "Our DFT code, HSE06 single point with band energies (5 atoms, 72 k-points, bands at 2 k-points): 21 s on 16 vCPUs (AMD EPYC).", "Our DFT code, r²SCAN single point with band energies (5 atoms, 243 k-points, bands at 4 k-points): 7 s on 4 vCPUs (AMD EPYC).", "Our DFT code, r²SCAN DFPT Γ-point phonons, permittivity and Born charges with their ground state (5 atoms, 128 k-points, further k-points of its own for the field's response): 19 s on 16 vCPUs (AMD EPYC).", "pydefect, finite-size charge corrections, 10 runs: 2 to 3 s each on 4 vCPUs (AMD EPYC), summing to 22 s.", "Its runs, timed or not, include those on the perfect crystal, and the semilocal search for the defect's structures."]}}